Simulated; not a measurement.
{"property": "binding energies and charge levels of a defect pair", "host": "4H-SiC", "formula": "SiC", "space_group": "P6_3mc", "defect": "N on a site of C next to P on a site of C", "symbol": "N_C–P_C", "method": "The defects' values and the gaps are calculated by DFT, and not measured. The main ones are the hybrid HSE06's, with r²SCAN's beside them where those were obtained. The program is the DFT code, a plane-wave PAW code, at 420 eV, with one mean-value k-point in each supercell. In every functional the cell is held at r²SCAN's lattice, and the host's sites and the distances between them are r²SCAN's. At each charge r²SCAN relaxed many starts in the small cell (sites, bonds made or broken, spins and random moves), and the best of those in the main cell. HSE06 then relaxed the best few at the charges that might be stable, with further starts where a carrier might settle on one atom. In the main cell the lowest states' energies add r²SCAN's change from that k-point to a 2×2×2 mesh. Charged cells have Kumagai and Oba's correction (Phys. Rev. B 89, 195205), by our own code, with the static permittivity. Band edges are the perfect crystal's in the same functional, a hybrid's from a coarse mesh plus r²SCAN's change to a fine one, and they aren't shifted to the measured gap. As a check of the size, r²SCAN's lowest structures were relaxed again in the large cell. There is no spin–orbit coupling, dispersion term or vibrational energy. Each run's spin is collinear and fixed. Open shells with no net spin were tried only on dangling bonds in a covalent crystal, or where some moments had turned over by themselves. Holes on separate anions were mostly tried only with parallel spins, so their net spin is undecided.", "known_error": "Against 60 measured levels of pairs, most of them in Si and none a deep one in an oxide, this method's HSE06 missed by 0.09 eV on average and by at most 0.42, so close levels or spins may be in the wrong order, and 14 of the 60 came out metastable or at or beyond a band's edge. Against 18 measured binding energies HSE06 missed by 0.21 eV on average and by at most 0.74, nearly always binding too strongly. Other functionals' values weren't checked against measurements. Levels in wide-gap oxides and nitrides are probably less sure, since they move with the share of exact exchange. The large cell moved about 95% of r²SCAN's levels and bindings by 0.09 eV or less, though it tends to move a layered host's further. Searching 61 defects again, with three times the random moves, found a lower state in HSE06 for 5 of them, by 0.2 to 0.5 eV, and at 7 of 183 stable charges.", "definitions": "The two parts are nearest neighbours of their kinds of site, and an interstitial lies beside its partner or on an atom beside it. A binding energy is the separate parts' energy less the pair's, so it's positive where they attract. At a fixed charge the parts share it in the cheapest way that their counted states allow, which may leave a hole (h⁺) or an electron (e⁻) to the crystal. At a given Fermi level each has its own stable charge, and electrons come and go at that level. A neutral defect is the lowest of its neutral state and its charged ones with their carriers given to the crystal, at the band's edge or self-trapped. Each charge has the lowest sites, shape and spin that were found for it, so a level may join states on unlike sites. Levels are thermodynamic. Stable charges, structures and unlabelled values are HSE06's. A level at or just beyond an edge is of a localised state, and may lie inside the real gap, above all where HSE06's is too narrow. Another functional's values are for the same charges, from its own valence band, and may lie outside its own gap. They're left out where no such state was obtained in it, or its lowest isn't counted. A state isn't counted if a carrier has over 30% of its weight spread on the far half of the atoms, so shallow, hydrogen-like levels are missing, and such a donor or acceptor shows as charged across the gap. Nor is one in which the host breaks down at an extreme charge, by joining its anions with more holes than the parts bring or by further atoms leaving their sites, though most that have a milder charge's shape do count, as do most pairs with v_O at +2. Such states weren't searched in full. A state's energy is its cell's less the perfect cell's, with its electrons exchanged at the valence band's top and no reservoir for its atoms. Its nearest atoms are in Å from its middle. An atom's moment is the spin in its share of the cell, which can be a neighbour's dangling bond's. A small v is a vacancy.", "notes_with_values_in_HSE06_unless_they_name_another_method": [], "band_gap_eV": {"HSE06": 3.14, "r2SCAN": 2.6}, "binding_energies": {"at_fixed_charge": [{"reaction": "N_C(+1) + P_C(+1) → N_C–P_C(+2)", "binding_eV": {"HSE06": -0.44, "r2SCAN": -0.43, "r2SCAN_in_the_large_cell": -0.43}}, {"reaction": "N_C(+1) + P_C(+1) + e⁻ → N_C–P_C(+1)", "binding_eV": {"HSE06": 0.04}}, {"reaction": "N_C(+1) + P_C(+1) + 2 e⁻ → N_C–P_C(0)", "binding_eV": {"HSE06": 0.5}}], "by_fermi_level_in_HSE06": [{"fermi_level": "the valence band's top", "reaction": "N_C(+1) + P_C(+1) → N_C–P_C(+2)", "binding_eV": {"HSE06": -0.44}}, {"fermi_level": "mid-gap", "reaction": "N_C(+1) + P_C(+1) → N_C–P_C(+2)", "binding_eV": {"HSE06": -0.44}}, {"fermi_level": "the conduction band's bottom", "reaction": "N_C(+1) + P_C(+1) + 2 e⁻ → N_C–P_C(0)", "binding_eV": {"HSE06": 0.5}}], "between_neutral_defects_in_HSE06": {"binding_eV": {"HSE06": 0.5}, "with_their_carriers_in_the_crystal": ["N_C(+1)", "P_C(+1)"]}, "further_apart_in_r2SCAN": {"charge": 2, "about": "Some pairings beyond nearest neighbours, on the nearest pair's kinds of site, each relaxed once at its spin, with no search. A negative energy means that it's bound more strongly.", "pairings": [{"sites_apart_Å": 4.35, "energy_above_the_nearest_pair_eV": {"r2SCAN": -0.11}}, {"sites_apart_Å": 4.35, "energy_above_the_nearest_pair_eV": {"r2SCAN": -0.1}}, {"sites_apart_Å": 4.36, "energy_above_the_nearest_pair_eV": {"r2SCAN": -0.11}}]}}, "stable_charges_in_HSE06": [2, 1, 0], "charge_transition_levels": [{"transition": "(+2/+1)", "above_valence_band_eV": {"HSE06": 2.66, "r2SCAN": 2.16, "r2SCAN_in_the_large_cell": 2.16}, "below_conduction_band_in_HSE06_eV": 0.48}, {"transition": "(+1/0)", "above_valence_band_eV": {"HSE06": 2.68, "r2SCAN": 2.29, "r2SCAN_in_the_large_cell": 2.27}, "below_conduction_band_in_HSE06_eV": 0.46}], "parts_alone": {"N_C": {"stable_charges_in_HSE06": [1], "charge_transition_levels": []}, "P_C": {"stable_charges_in_HSE06": [1], "charge_transition_levels": []}}, "states": [{"method": "HSE06, with r²SCAN's change to the finer mesh in its energy", "charge": 2, "stable_for_fermi_levels_eV": [0.0, 2.66], "net_spin_μB": 0, "structure": "One N lies on a 4-fold site of C, with 4 Si at 1.85 to 1.93 Å. One P lies on a 4-fold site of C, with 4 Si at 2.15 to 2.16 Å. Those two atoms are 3.11 Å apart.", "energy_eV": {"HSE06": -640.143}, "of_which_Kumagai_Oba_correction_eV": 0.793, "nearest_atoms": ["N 0.00 -0.89 -1.27", "P 0.00 0.89 1.27", "Si 0.00 0.92 -0.88", "Si 0.00 -0.89 -3.17", "Si 1.57 -1.78 -0.59", "Si -1.57 -1.78 -0.59", "Si 1.75 -0.09 2.02", "Si -1.75 -0.10 2.02", "Si 0.00 2.92 2.01"], "next_state_found": {"method": "HSE06, with r²SCAN's change to the finer mesh in its energy", "higher_by_eV": {"HSE06": 0.03}, "net_spin_μB": 0, "structure": "One P lies on a 4-fold site of C, with 4 Si at 2.14 to 2.16 Å. One N lies on a 4-fold site of C, with 4 Si at 1.85 to 1.94 Å. Those two atoms are 3.12 Å apart."}}, {"method": "HSE06, with r²SCAN's change to the finer mesh in its energy", "charge": 1, "stable_for_fermi_levels_eV": [2.66, 2.68], "net_spin_μB": 1, "structure": "One P lies on a 4-fold site of C, with 4 Si at 2.15 to 2.21 Å. One N lies on a 4-fold site of C, with 4 Si at 1.88 to 1.90 Å. Those two atoms are 3.05 Å apart. Its largest moments, in μB, are 0.24 on Si.", "energy_eV": {"HSE06": -637.48}, "of_which_Kumagai_Oba_correction_eV": 0.242, "nearest_atoms": ["P -1.52 -0.04 0.04", "N 1.52 0.04 -0.04", "Si 1.46 1.80 0.63", "Si 0.27 -1.10 0.78", "Si 1.47 0.00 -1.93", "Si 2.99 -0.94 0.66", "Si -1.62 1.99 0.72", "Si -1.62 -0.01 -2.12", "Si -3.34 -1.01 0.72"]}, {"method": "HSE06, with r²SCAN's change to the finer mesh in its energy", "charge": 0, "stable_for_fermi_levels_eV": [2.68, 3.14], "net_spin_μB": 0, "structure": "One N lies on a 4-fold site of C, with 4 Si at 1.81 to 1.97 Å. One P lies on a 4-fold site of C, with 4 Si at 2.15 to 2.29 Å. Those two atoms are 2.98 Å apart. Of the host's other atoms, these have drawn together: Si–Si from 3.08 to 2.46 Å.", "energy_eV": {"HSE06": -634.798}, "of_which_Kumagai_Oba_correction_eV": 0, "nearest_atoms": ["N 0.00 0.74 1.29", "P 0.00 -0.74 -1.29", "Si 1.54 -0.05 1.81", "Si -1.55 -0.05 1.81", "Si 0.00 1.42 -0.52", "Si 0.00 2.69 1.58", "Si 1.71 -1.88 -0.67", "Si -1.72 -1.89 -0.68", "Si 0.00 -0.88 -3.47"], "next_state_found": {"method": "HSE06, with r²SCAN's change to the finer mesh in its energy", "higher_by_eV": {"HSE06": 0.06}, "net_spin_μB": 0, "structure": "One N lies on a 4-fold site of C, with 4 Si at 1.81 to 1.96 Å. One P lies on a 4-fold site of C, with 4 Si at 2.14 to 2.32 Å. Those two atoms are 3.01 Å apart. Of the host's other atoms, these have drawn together: Si–Si from 3.08 to 2.45 Å."}}], "search": {"charges_tried": [-2, -1, 0, 1, 2, 3, 4], "r2SCAN_relaxations_in_the_small_cell": 406, "r2SCAN_relaxations_in_the_main_cell": 21, "HSE06_relaxations": 11}, "host_crystal": {"lattice": "relaxed in r²SCAN", "primitive_cell_Å": ["3.0775 0.0000 0.0000", "-1.5388 2.6652 0.0000", "0.0000 0.0000 10.0765"], "atoms_Å": ["Si 0.0000 0.0000 10.0762", "Si 0.0000 0.0000 5.0380", "Si 0.0000 1.7768 2.5194", "Si 1.5388 0.8884 7.5577", "C 0.0000 0.0000 1.8885", "C 0.0000 0.0000 6.9268", "C 0.0000 1.7768 4.4143", "C 1.5388 0.8884 9.4526"], "static_permittivity_in_r2SCAN_xx_yy_zz": [9.7, 9.7, 10.4], "supercells": {"small": {"atoms": 96, "nearest_image_Å": 10.7}, "main": {"atoms": 160, "nearest_image_Å": 12.3, "matrix": [[0, 4, 0], [2, -1, -1], [-5, -2, 0]], "k_point": [0.188, 0.145, 0.25]}, "large": {"atoms": 320, "nearest_image_Å": 15.9}}}, "run_times": ["search of many r²SCAN relaxations, four at a time, in the small cell, 11 runs (96 atoms): 589 to 1,153 s each on 16 vCPUs (AMD EPYC).", "r²SCAN relaxation, in the main cell, 25 runs: 24 to 113 s each on 8 vCPUs (AMD EPYC).", "HSE06 band edges, in the primitive cell (8 atoms): 8 s on 32 vCPUs (AMD EPYC).", "r²SCAN band edges, in the primitive cell, 2 runs (8 atoms): 6 to 10 s each on 32 vCPUs (AMD EPYC).", "HSE06 relaxation, in the main cell, 12 runs: 5 to 9 s each on one H100.", "r²SCAN single point, in the main cell on 2×2×2 k-points, 22 runs: 29 to 89 s each on 16 vCPUs (AMD EPYC).", "r²SCAN single point, in the main cell, 9 runs: 21 to 43 s each on 8 vCPUs (AMD EPYC).", "r²SCAN relaxation, in the large cell: 31 s on 32 vCPUs (AMD EPYC).", "r²SCAN relaxation, in the large cell, 3 runs: 4 to 6 s each on one H100."]}